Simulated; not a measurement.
{"material": "amorphous Al₅₆Hf₄₄ oxynitride with 50% N", "nominal_atomic_percent": {"Al": 23.57, "Hf": 18.52, "N": 28.96, "O": 28.96}, "how_its_cells_were_made": "The learned potential PET-MAD-S 1.6 cooled 6 melts of about 101 atoms (starting temperature 4200 to 4400 K) at 92 to 96 K/ps, with its pressure corrected to DFT's, to 45% of their starting temperature, and then to 300 K in a few ps. VASP, in r²SCAN+rVV10 without spin, then relaxed each glass's atoms and volume at 0 K. Springs kept the hot anions from pairing. So fast a quench leaves more disorder than a real glass has, and the composition may really crystallise or unmix.", "cell": "Number 3 of 6. One cell's values scatter about the glass's.", "atoms_in_the_cell": {"Al": 25, "Hf": 18, "N": 29, "O": 30}, "structure": {"method": "A learned potential's quench, last relaxed in r²SCAN+rVV10 by our DFT code.", "cubic_cell_side_angstrom": 10.643, "positions_angstrom": {"Al": [[5.14, 7.28, 4.75], [6.3, 2.64, 6.35], [3.08, 4.47, 0.16], [0.16, 4.14, 0.19], [3.89, 8.28, 8.97], [5.92, 5.06, 5.48], [4.21, 9.57, 6.35], [9.52, 0.28, 4.16], [2.79, 5.8, 3.2], [5.4, 0.42, 8.46], [9.52, 7.78, 8.8], [2.6, 1.51, 6.59], [0.94, 1.97, 1.27], [2.25, 7.56, 6.33], [8.41, 4.86, 9.24], [3.81, 10.03, 1.22], [8.7, 1.78, 1.58], [7.83, 8.13, 3.55], [7.43, 9.98, 0.04], [7.52, 1.89, 8.91], [1.3, 9.78, 7.2], [9.79, 9.3, 1.66], [9.73, 8.16, 6.1], [2.89, 2.76, 3.38], [7.72, 7.09, 0.52]], "Hf": [[7.43, 10.57, 5.97], [10.15, 6.4, 2.96], [8.99, 5.33, 5.67], [0.25, 3.16, 4.29], [0.75, 5.34, 8.12], [10.28, 10.53, 9.64], [1.71, 9.07, 3.85], [4.98, 7.05, 0.52], [1.53, 7.19, 0.37], [2.53, 1.82, 9.48], [5.41, 1.95, 0.72], [7.78, 3.09, 3.73], [10.36, 2.06, 7.16], [5.46, 4.65, 2.36], [5.33, 4.56, 8.72], [6.61, 7.66, 7.92], [5.03, 0.91, 3.75], [3.1, 4.26, 5.85]], "N": [[1.55, 7.24, 2.97], [4.45, 2.7, 2.5], [6.68, 1.24, 7.4], [2.01, 4.28, 3.96], [6.5, 5.78, 1.02], [9.13, 7.23, 4.62], [6.24, 6.7, 6.23], [9.49, 4.64, 3.78], [10.43, 4.05, 6.31], [6.57, 1.77, 4.72], [4.39, 3.39, 10.06], [8.81, 7.72, 1.94], [0.86, 8.62, 5.73], [1.18, 0.81, 8.1], [3.63, 5.66, 1.51], [9.33, 0.73, 5.96], [8.07, 6.65, 9.31], [7.09, 2.76, 1.8], [1.78, 3.25, 0.27], [7.12, 3.68, 8.95], [8.9, 0.09, 0.92], [4.31, 5.61, 4.37], [5.16, 9.27, 7.96], [4.98, 6.68, 9.11], [10.09, 4.25, 9.17], [3.4, 8.5, 0.16], [9.39, 1.88, 3.35], [5.01, 3.96, 6.7], [6.48, 0.75, 9.97]], "O": [[3.73, 0.74, 0.08], [5.4, 0.13, 1.9], [1.47, 1.9, 2.9], [9.87, 6.67, 7.18], [6.51, 8.48, 0.39], [1.13, 0.71, 0.11], [2.54, 8.46, 7.84], [2.7, 10.43, 6.08], [3.17, 10.08, 2.9], [8.11, 8.79, 6.84], [2.31, 3.26, 7.53], [2.21, 5.89, 6.64], [0.35, 6.98, 9.37], [7.5, 3.97, 5.95], [5.4, 10.12, 5.22], [6.71, 4.88, 3.86], [6.11, 7.84, 3.45], [0.0, 9.86, 3.18], [2.27, 5.62, 9.67], [8.6, 9.17, 9.57], [0.38, 8.85, 0.47], [10.5, 9.17, 8.09], [3.65, 8.12, 5.36], [9.21, 1.43, 8.86], [3.57, 2.15, 5.01], [3.89, 1.2, 7.95], [1.1, 1.86, 5.62], [0.24, 5.65, 1.12], [10.01, 2.79, 0.97], [8.09, 9.84, 4.05]]}}, "density": {"method": "The volume that VASP's r²SCAN+rVV10 gave after the learned potential's quench.", "known_error": "It was 4% from the measured density (root mean square) in 45 oxide glasses and dense films.", "g_per_cm3": 6.58}, "thermal_conductivity": {"method": "Calculated by the harmonic theory of Allen and Feldman, in r²SCAN+rVV10 without spin, by our plane-wave PAW DFT code. That relaxed the cell's atoms again at its volume, to 0.003 eV/Å, and found its force constants by perturbation theory, at 500 eV and Γ. They were interpolated to 4×4×4 wavevectors, with the long-ranged forces of the Born charges. A mode's diffusivity sums its couplings to the others by the heat flux, and we gave that sum's delta function a Gaussian's standard deviation of 1.4 meV, which is four spacings of the lower half of the modes. The modes have Bose–Einstein statistics, and the structure is frozen at every temperature. Anharmonicity, the long free paths of sound waves, any electrons' heat and a film's interfaces are left out.", "known_error": "It usually reads low, and it failed its check on films. For about 55 bulk oxide glasses at room temperature, it gave a median 0.8 of the measured value, and 0.65 to 1.1 for eight in ten. About a quarter of those were measured as diffusivities, which we multiplied by our own heat capacities. For 19 oxide and nitride films the median was 0.8 too, but that range was 0.5 to 1.6, and it predicted the changes between one laboratory's films no better than assuming none. In–Zn and In–Ga–Zn oxides read 0.45 to 0.75, and no oxide of Hf or Zr could be checked. Other temperatures are nearly unchecked, and the cold values can be much lower still, as Si₃N₄'s was at 100 K.", "at_300_k_w_per_m_k": 0.83, "along_x_y_and_z_at_300_k_w_per_m_k": [0.833, 0.87, 0.788], "by_temperature_w_per_m_k": {"100 K": 0.345, "150 K": 0.512, "200 K": 0.648, "250 K": 0.752, "300 K": 0.83, "400 K": 0.933, "500 K": 0.993, "600 K": 1.03}}, "dielectric_response": {"method": "Perturbation theory in r²SCAN+rVV10 by our DFT code, on a shifted 2×2×2 mesh, with the ions' part from the harmonic modes at Γ. One soft mode can dominate that part in a cell.", "known_error": "These weren't themselves checked against measurements. In 356 oxide cells both constants were a median 2% above those of a method in VASP, whose static constant erred by about 25% against measured oxides. That one was 1.6 to 1.8 times too high for five of nine films with much La or Zr, and only 0.4 to 0.6 of the four highest measured constants, those of Nb₂O₅, SrTa₂O₆, LaLuO₃ and a bismuth borate.", "electronic_dielectric_constant": 4.65, "static_dielectric_constant": 16.4, "mean_born_charges_e": {"Al": 2.81, "Hf": 4.54, "N": -2.78, "O": -2.38}}, "run_times": ["r²SCAN+rVV10 relaxation, perturbation theory with a field and Allen–Feldman sums in our DFT code (102 atoms): 632 s on 16 vCPUs (AMD EPYC)."]}